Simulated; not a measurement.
{"formula": "Tl3InF4", "space_group": "Pmn2_1", "property": "relaxed structure and formation energy", "method": {"name": "r²SCAN+rVV10", "program": "our DFT code", "known_error": "On layered crystals in our tests, it missed measured formation enthalpies by 0.08 eV per atom and volumes by 1.9% on average; but in 131 F-rich crystals, r²SCAN+rVV10, mostly without a U, made every volume smaller than the measured one, by 6% on average. Its competing phases and elements may have used any of our builds. Put on one zero, their energies agreed within 0.13 meV per atom in nine of ten, but about one magnetic run in fifty ended in another state."}, "notes": ["A learned potential took the relaxation's first steps, and DFT finished it. No distortion of lower symmetry was looked for, except any that an order of spins or orbitals brings, so the crystal may be unstable against one.", "The values with spin–orbit coupling rest on a further run, with no atom moved. All the others leave it out. In our tests on six compounds, our DFT code and VASP differed by 0.01 eV per atom on average in the coupling's effect on the formation energy.", "The hull is built from a list of measured and predicted phases of these elements, in the same method. Most of those were relaxed by a learned potential and then loosely by DFT, which in a few left the potential's cell as it was.", "Without spin–orbit coupling, which lowers free atoms of Tl, Pb, Bi and Po, the cohesive energy is too high.", "A label such as Tl1 counts that element's sites, in the structure's order.", "The formation energy is relative to hcp Tl, fcc In and F₂ molecules.", "Our list of phases has no other structure of this formula, so none was compared.", "Without spin–orbit coupling, the gap in r²SCAN+rVV10 of a halide of Tl or Pb is typically about 10% too narrow.", "With spin–orbit coupling a gap in r²SCAN+rVV10 is usually too narrow, so it needn't be nearer the real one than the gap without."], "structure": {"cell": {"a": 9.628, "b": 5.995, "c": 5.571}, "sites": [["Tl", "2a", 0, 0.2178, 0], ["Tl", "4b", 0.2496, 0.7569, 0.0257], ["In", "2a", 0, 0.7612, 0.503], ["F", "2a", 0, 0.4089, 0.3987], ["F", "2a", 0, 0.625, 0.8733], ["F", "4b", 0.2405, 0.6537, 0.5767]], "relaxed_in": "r²SCAN+rVV10", "before_relaxation": {"source": "a calculated one from the Alexandria database", "space_group": "Pmn2_1", "cell": {"a": 10.047, "b": 6.231, "c": 5.932}, "sites": [["Tl", "2a", 0, 0.2348, 0], ["Tl", "4b", 0.2497, 0.742, 0.0034], ["In", "2a", 0, 0.7557, 0.502], ["F", "2a", 0, 0.4068, 0.3938], ["F", "2a", 0, 0.6287, 0.8647], ["F", "4b", 0.2428, 0.6599, 0.5723]]}}, "values": {"formation_energy_eV_per_atom": -1.9, "energy_above_hull_meV_per_atom": 37, "cohesive_energy_eV_per_atom": 3.56, "band_gap_eV": 1.46, "gap_is_direct": false, "least_direct_gap_eV": 2.06, "density_g_per_cm3": 8.3, "volume_Å3_per_atom": 20.09, "magnetic_order": "none", "formation_energy_with_spin_orbit_eV_per_atom": -1.835, "band_gap_with_spin_orbit_eV": 1.27, "least_direct_gap_with_spin_orbit_eV": 1.89, "dimensions_of_bonding": 2, "is_polar": true, "nearest_neighbours_Å": {"In–F": 2.19, "Tl–F": 2.48}, "neighbours": {"Tl1": "4 F (1 at 2.50, 1 at 2.54 and 2 at 2.65 Å) [TlF₄, all to one side, with angles of 74, 76, 79 and 141°]", "Tl2": "4 F at 2.48 to 2.70 Å [TlF₄, all to one side, with angles of 66 to 128°; 1 more F at 3.13 Å]", "In": "4 F (1 at 2.19, 1 at 2.22 and 2 at 2.44 Å) [InF₄, all to one side, with angles of 75, 78, 84 and 143°]", "F1": "1 In at 2.19 Å and 3 Tl (1 at 2.50 and 2 at 2.70 Å)", "F2": "1 In at 2.22 Å and 3 Tl (1 at 2.54 and 2 at 2.67 Å)", "F3": "1 In at 2.44 Å and 3 Tl (1 at 2.48, 1 at 2.58 and 1 at 2.65 Å)"}, "shortest_distances_of_other_pairs_Å": {"Tl–Tl": 3.58, "Tl–In": 3.58}, "lowest_mixture_of_other_formulas": [{"formula": "Tl2InF5", "space_group": "C2/c", "share_of_atoms": 0.5, "formation_energy_eV_per_atom": -2.418, "structure_is_by_analogy": true}, {"formula": "TlInF3", "space_group": "I4/mmm", "share_of_atoms": 0.312, "formation_energy_eV_per_atom": -2.329, "structure_is_by_analogy": true}, {"formula": "Tl", "share_of_atoms": 0.188}], "energy_above_that_mixture_meV_per_atom": 37}, "notes_on_the_results": {"notes": ["Through its 4 F, Tl1 shares edges with 4 Tl, and corners with 4 In. Through its 4 F, Tl2 shares edges with 2 Tl and 2 In, and corners with 4 Tl (Tl–F–Tl 110 to 128°). Through its 4 F, In shares edges with 4 Tl, and corners with 4 Tl.", "The strongest bonds, judged by their lengths, form layers, and the shortest contact between those is Tl–F at 3.55 Å.", "The relaxed crystal is itself among the listed phases, one from Alexandria.", "No moments survive from a start with parallel spins.", "The band gap is indirect, from Γ to a point near k = (0.23, 0.5, 0.43). The least direct gap lies at a point near k = (0.02, 0.49, 0.27). Here k is in the reciprocal axes of the conventional cell."]}, "run_times": {"relaxation_and_ground_state": ["The learned potential PET-MAD, first guess at the structure, which DFT may not use (16 atoms): 15 s on 4 vCPUs (Intel Xeon).", "Our DFT code, r²SCAN+rVV10 single point, 2 runs (16 atoms): 11 s (18 k-points) and 29 s (36 k-points, spin-polarised) on 4 vCPUs (Intel Xeon).", "Our DFT code, r²SCAN+rVV10 relaxation, 2 runs (16 atoms): 10 s (120 k-points, 2 steps) and 14 s (36 k-points, 9 steps) on 16 vCPUs (Intel Xeon).", "Our DFT code, r²SCAN+rVV10 single point with band energies, 3 runs (16 atoms, 36 k-points): from 4 s (bands at 30 k-points) to 11 s (bands at 67 k-points) on 16 vCPUs, summing to 23 s.", "Our DFT code, r²SCAN+rVV10 single point with band energies (16 atoms, 36 k-points, bands at 20 k-points): 22 s on 4 vCPUs (Intel Xeon).", "Our DFT code, r²SCAN+rVV10+SOC single point with band energies, 2 runs (16 atoms, 18 k-points): 15 s (bands at 16 k-points) and 16 s (with a search for the band edges over many further k-points) on 16 vCPUs.", "Together these used 26 vCPU-minutes."]}}